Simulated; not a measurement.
{"formula": "Rb2AgNbS4", "space_group": "Fddd", "property": "point defect", "of": {"defect": "S vacancy"}, "method": {"name": "r²SCAN+rVV10 supercell at one k-point, searched from several starting structures in PBEsol, corrected for its size, and set against HSE06's band edges", "program": "VASP 6.6.1, with our DFT code for the band edges and the permittivity, our DFT code for the search for higher spins, and pydefect 0.10.1 for the correction", "known_error": "Seven anion vacancies' levels were 0.6 eV from measured ones on average; formation energies were 0.5 eV off for Schottky and Frenkel pairs, nearly all in halides, and a like calculation of neutral oxygen vacancies was 0.8 eV off."}, "notes": ["Charges from +2 to 0 were calculated, in a supercell of 48 atoms whose images lie 11.1 Å apart. There, at one mean-value k-point, away from Γ, VASP relaxed six defect structures with PBEsol, and then, with r²SCAN+rVV10, the best at each charge that the defect held. A relaxation stops, often at its first step in the second functional, once it is predicted to gain under 4 meV more in the first or 8 meV in the second, and that gain is counted. One that runs out of steps may have up to 50 meV left. The size correction (after Kumagai and Oba) uses a static permittivity of 5.6 to 7.9 by axis.", "The remaining notes are on the crystal's structure and ground state.", "r²SCAN+rVV10 puts Cu's and Ag's filled d levels too high, so such a compound's gap is typically 0.6 to 1.1 eV too narrow, and can close."], "caution": "Some of these results are doubtful; see the notes after them.", "structure": {"origin_choice": 2, "cell": {"a": 5.906, "b": 13.459, "c": 23.266}, "sites": [["Rb", "16g", 0.125, 0.125, 0.4443], ["Ag", "8a", 0.125, 0.125, 0.125], ["Nb", "8b", 0.125, 0.125, 0.625], ["S", "32h", 0.0917, 0.2737, 0.9322]], "relaxed_in": "r²SCAN+rVV10", "starting_structure": "a measured one from the Crystallography Open Database"}, "values": {"host_band_gap_eV": 3.13, "stable_charges": [1, 0], "further_charges_may_be_stable": true, "transition_levels": [{"charges": "+1/0", "above_valence_band_eV": 1.06, "below_conduction_band_eV": 2.07}], "formation_energy_with_fermi_level_at_valence_band_top_eV": {"+2": 2.21, "+1": 1.65, "0": 2.71}, "formation_energy_with_fermi_level_in_mid_gap_eV": 2.71, "growth_for_these_energies": {"favours_the_defect": "most", "chemical_potentials_from_elements_at_0_K_eV": {"S": -0.5}, "in_equilibrium_with": ["elemental Ag", "solid Rb₃NbS₄ from the Materials Project", "solid RbNb₂S₄ (structure by analogy)"]}, "opposite_growth": {"chemical_potentials_from_elements_at_0_K_eV": {"S": -0.03}, "in_equilibrium_with": ["solid AgS₂ (structure by analogy)", "solid Rb₂NbS₇ (structure by analogy)"], "adds_to_formation_energy_eV": 0.47}, "unpaired_electrons": {"+1": 1, "0": 0}, "capture_of_a_carrier": {"charge_before": 1, "captures": "electron", "zero_phonon_line_eV": 2.07, "relaxation_energy_eV": 0.73, "mean_phonon_energy_meV": 13, "huang_rhys_factor": null, "classical_barrier_to_nonradiative_capture_eV": null, "emission_peak_if_radiative_eV": 1.34, "emission_width_at_300_K_eV": 0.46}}, "ground_state": {"method": "r²SCAN+rVV10", "program": "our DFT code", "energy_above_hull_meV_per_atom": 0, "magnetic_order": "none"}, "notes_on_the_results": {"notes": ["Aligned by the mean electrostatic potential, HSE06's valence-band top lies 0.38 eV below r²SCAN+rVV10's, and its conduction-band bottom 0.31 eV above r²SCAN+rVV10's, whose gap is 2.45 eV with the supercell's settings. Unless it is said below, a deep level stays put while those edges move, so its depth changes by that edge's shift.", "At a charge of +1, with one unpaired electron and 82% of the atoms' spin on one Nb, its nearest Nb (at first 2.29 Å away) moves about 0.1 Å outwards, and its nearest Ag (at first 2.54 Å away) moves about 0.35 Å outwards. At a charge of 0, its nearest Nb (at first 2.29 Å away) moves about 0.25 Å outwards, and its nearest Ag (at first 2.54 Å away) moves about 0.45 Å inwards.", "Where a closed shell's last filled and first empty orbitals lay close in energy and were at least partly localised, our DFT code relaxed it in r²SCAN+rVV10 both without spin and as a triplet. For the charge of +2, where they lay 0.08 eV apart, the triplet puts a hole into the valence band, and so isn't counted as a state of the defect; its total energy is 0.02 eV higher than the closed shell's. With the true, wider gap the defect might hold such a triplet, so the spin at +2 is unsure in r²SCAN+rVV10. No state with opposed spins and no net moment was sought.", "At a charge of +1 the defect can capture an electron from the conduction-band bottom, which frees 2.07 eV. The atoms then move, by 10.9 amu^½ Å in mass-weighted distance, and give 0.73 eV to phonons, so the emission peaks at 1.34 eV. Of that relaxation, 0.17 eV is the correction for the cell's size, mostly for the ions' polarisation beyond it. The motion and its forces are only those within the cell. By the forces that set off that motion, the phonons' mean energy is 13 meV. That makes the band 0.23 eV wide at half its height in the cold, and 0.46 eV at 300 K. The classical barrier to capture and the Huang–Rhys factor are too sensitive to the small forces that were left on the initial structure to be given. Any error in HSE06's gap passes into these energies. Stiff modes rule the phonons' mean energy, so a Huang–Rhys factor made from it would be a lower bound. The electron is taken from its band's edge, though by this method it first traps itself in this crystal, by 0.17 eV, which would lower the zero-phonon line by as much. In our tests in GaN, this method's emission peaks were 0.15 to 0.9 eV too low.", "No run was made at a negative charge, since the search stops where PBEsol shows no level of the defect's own for more electrons, so such a state isn't ruled out.", "HSE06 often makes so wide a gap too narrow, by a few tenths of an eV or, in the widest, by over 2 eV, so levels may lie further from one edge or both than is given, and one just inside the true gap may be missed. The edges' error also passes into the formation energies of charged states, and of those with a shallow or localised carrier."]}, "run_times": {"this_property": ["Our DFT code, r²SCAN single point, 2 runs (16 atoms): 11 s (20 k-points) and 24 s (120 k-points) on 4 vCPUs (AMD EPYC).", "Our DFT code, r²SCAN single point with band energies (16 atoms, 20 k-points, bands at 64 k-points): 11 s on 16 vCPUs (AMD EPYC).", "Our DFT code, r²SCAN single point with band energies (16 atoms, 20 k-points, bands at 20 k-points): 22 s on 4 vCPUs (AMD EPYC).", "Our DFT code, HSE06 single point with band energies (16 atoms, 24 k-points, bands at 2 k-points): 3.4 min on 16 vCPUs (AMD EPYC).", "Our DFT code, r²SCAN single point with band energies (16 atoms, 75 k-points, bands at 4 k-points): 19 s on 4 vCPUs (AMD EPYC).", "Our DFT code, r²SCAN DFPT Γ-point phonons, permittivity and Born charges with their ground state (16 atoms, 40 k-points, further k-points of its own for the field's response): 55 s on 16 vCPUs (AMD EPYC).", "pydefect, finite-size charge corrections, 8 runs: 2 s each on 4 vCPUs (Intel Xeon), summing to 16 s.", "Our DFT code, r²SCAN+rVV10 relaxation of a supercell's atoms, to compare its spins, 2 runs (47 atoms, 1 k-point): 56 s (3 steps) and 2.8 min (spin-polarised, 5 steps) on 4 vCPUs (Intel Xeon).", "Its runs, timed or not, include those on the perfect crystal, and any on an element, but not those behind its hull of competing phases."]}}